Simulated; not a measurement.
{"formula": "BaLaAuSe3", "space_group": "Cmcm", "property": "electric field gradients and quadrupole couplings", "method": {"name": "r²SCAN+rVV10", "program": "dft", "known_error": "These runs use's own PAW data, which differ from the ground state's."}, "notes": ["The gradients are for atoms at rest. Vzz is the tensor's principal value of largest size. A coupling is the size of eQVzz/h, for the isotope's tabulated quadrupole moment Q (Stone, IAEA, INDC(NDS)-0833, 2021). A site's number counts its element's sites in the structure's order.", "Spin–orbit coupling is left out, which can move the gradients at and beside Au. In our tests it moved some heavy elements' by next to nothing, and Bi's in Bi₂Se₃ by over half.", "The remaining notes are on the crystal's structure and ground state.", "The gap in r²SCAN+rVV10 is typically 20 to 30% too narrow, by our tests."], "values": {"sites": {"Ba": {"Vzz_1e21_V_per_m2": -2.68, "asymmetry": 0.52, "isotope": "137Ba", "quadrupole_coupling_size_MHz": 15.3, "highest_NQR_line_MHz": 7.98}, "La": {"Vzz_1e21_V_per_m2": 3.4, "asymmetry": 0.36, "isotope": "139La", "quadrupole_coupling_size_MHz": 16.9, "highest_NQR_line_MHz": 3.58}, "Au": {"Vzz_1e21_V_per_m2": -9.52, "asymmetry": 0.78, "Vzz_axis": "along c", "isotope": "197Au", "quadrupole_coupling_size_MHz": 126, "highest_NQR_line_MHz": 69.0}, "Se1": {"Vzz_1e21_V_per_m2": -16.4, "asymmetry": 0.71}, "Se2": {"Vzz_1e21_V_per_m2": 21.0, "asymmetry": 0.0}}}, "structure": {"cell": {"a": 4.333, "b": 14.15, "c": 11.041}, "sites": [["Ba", "4c", 0, 0.2496, 0.25], ["La", "4a", 0, 0, 0], ["Au", "4c", 0, 0.5336, 0.25], ["Se", "4c", 0, 0.9194, 0.25], ["Se", "8f", 0, 0.3569, 0.5598]], "relaxed_in": "r²SCAN+rVV10", "starting_structure": "a calculated one from the Open Quantum Materials Database"}, "ground_state": {"method": "r²SCAN+rVV10", "program": "dft", "energy_above_hull_meV_per_atom": 9, "magnetic_order": "none"}, "notes_on_the_results": {"notes": ["By Löwdin's projections in the DFT code, Au's d orbitals hold 9.72 electrons, and dxy + dx²−y² − (dxz + dyz)/2 − dz² is +0.02, with z along the axis of Vzz. These counts move charge from anions to cations, so they compare only between sites with like neighbours, and to about 0.03 electron. A positive imbalance makes Vzz more positive, but uneven p orbitals, which aren't counted, often outweigh it.", "The gradient at Au is less sure than the known error says. Those of linear gold(I) were 11 to 38% too small, and those of square-planar gold(III) up to 1.9 mm/s off, most of all where the measured one is near zero."]}, "run_times": {"this_property": ["r²SCAN+rVV10 single point with electric field gradients (12 atoms, 108 k-points): 19 s on 4 vCPUs (Intel Xeon).", "r²SCAN+rVV10 single point (12 atoms, 108 k-points): 34 s on 4 vCPUs (AMD EPYC).", "Together these used 3.5 vCPU-minutes."]}}